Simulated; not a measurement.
{"formula": "TaVO4", "space_group": "I4_1md", "property": "band gap", "method": {"name": "HSE06, without phonons or spin–orbit coupling, but for the values that name the coupling", "program": "dft", "known_error": "In our tests on seven magnetic oxides of Ti or V, HSE06's gap was 0.9 to 2.2 eV wider than the measured one."}, "notes": ["The least direct gap is taken within one spin.", "HSE06's band edges were sought on its k-mesh, at points where the ground state's bands lie at or near their edges, and where its own levels pointed to a narrower gap. So a place that symmetry doesn't fix is usually taken from those bands, and is only rough.", "Excitations within a partly filled d shell can absorb light far below this gap.", "That is with the moments along c, and is only an estimate, since a magnet's band edges may be other states in the two methods.", "Coordinates of k are in the reciprocal axes of the conventional cell.", "The remaining notes are on the crystal's structure and ground state.", "r²SCAN+U can choose the wrong magnetic order, or give one to a crystal that really has none."], "values": {"band_gap_eV": 2.81, "gap_type": "indirect", "valence_top_at": "near k = (0.58, 0, 0)", "conduction_bottom_at": "near k = (0.45, 0, 0.23)", "least_direct_gap_eV": 2.85, "least_direct_gap_at": "near k = (0.52, 0, 0.24)", "band_gap_with_spin_orbit_eV": 2.81, "sizes_of_the_largest_moments_within_atomic_spheres_μB": {"V": 1.54}}, "structure": {"cell": {"a": 6.614, "c": 6.09}, "sites": [["Ta", "4a", 0, 0, 0], ["V", "4a", 0, 0, 0.4882], ["O", "8b", 0, 0.2991, 0.4809], ["O", "8b", 0, 0.3022, 0.9948]], "relaxed_in": "r²SCAN+U (U = 1 eV on V)", "starting_structure": "a calculated one from the Materials Project"}, "ground_state": {"method": "r²SCAN+U", "program": "dft", "energy_above_hull_meV_per_atom": 0, "band_gap_eV": 1.26, "band_gap_with_spin_orbit_eV": 1.26, "magnetic_order": "ferromagnetic"}, "notes_on_the_results": {"notes": ["At their nearest, the two edges' k-points lie 0.26 Å⁻¹ apart.", "Both edges belong to the majority spin.", "Spin–orbit coupling doesn't change the gap in r²SCAN+U on this structure, and so is taken not to change HSE06's."]}, "run_times": {"this_property": ["HSE06 single point with band energies (12 atoms, 4×4×4 k-mesh, bands at 7 k-points, spin-polarised): 2.8 min on 16 vCPUs (AMD EPYC)."]}}